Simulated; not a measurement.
{"material": "Ni3N", "space_group": "P6_322 (182)", "method": "Plane-wave PAW DFT in our DFT code, on a perfect, fully ordered crystal, which may really be disordered, or stable only at another pressure or temperature. The main method, r²SCAN, relaxed it at 0 K within its space group, and searched its primitive cell for a lower electronic or magnetic state. Its Fermi surface is in r²SCAN, PBEsol, LAK (the meta-GGA of Lebeda, Aschebrock and Kümmel) and HSE06, all from that structure and any moments, with no further search. Spin–orbit coupling is left out unless it's named. The interpolated bands were cut into sheets at a row of energies, for a thermal mean at 295 K, and Chambers's formula was summed over the electrons' semiclassical orbits on them, without magnetic breakdown. Except in any section on phonons, the scattering isn't calculated. Every state is assumed to have either the same mean free path λ or the same relaxation time, whose size then cancels from the weak-field Hall coefficient.", "definitions": "The Hall tensor R is that of E = (R B) × J, and is negative for electrons. Its mean is a third of its trace. The Hall density is 1/|eR|, from that mean, and counts the carriers only for a single round pocket. ρλ is the resistivity times an equal path, and its mean is that of the mean conductivity. The Hall mobility is the size of the mean R over the mean resistivity, so in an anisotropic metal it mixes directions. It's left out where the anisotropy is extreme, or puts it above the mobility for every choice of axes. The ballistic conductance is per area of the named plane. x lies along a, y in the plane of a and b, and z at right angles to both.", "tests": "Our tests, as shares of a Hall tensor's largest component (or of 0.5e-10 m³/C, if that is more), for assumed scattering: in the main method, finer meshes and sheets moved about 4,000 metals' tensors at 0 K by a median 0.3%, about one in 100 by over 10%, and the worst by 56%. Our own sum over the triangles stands in for the orbits where the usual sheets failed, where ρλ differs over tenfold between directions, or where the tensors at 0 and 295 K lie very far apart. In PBEsol, VASP with BoltzTraP2 repeated 131 cells of up to 8 atoms within a median 2.5% for equal paths and 5% for equal times, though a tenth were over about 20% off, and the worst 73%. The finer settings moved the mean transverse magnetoresistance at 100 T nm by a median 0.3% of itself and up to 20%, where it's over 0.001%. HSE06's k-mesh is twice as coarse as the others', and neither it nor the phonons' meshes were tested.", "lab_check": "Our Hall coefficients missed their lab check, which was fixed beforehand for equal paths. In 15 nonmagnetic compounds at room temperature, two of them silicides and none an aluminide, the main method's differed from the measured ones by a median 59%, with one sign wrong, and 5 of 14 elements' signs were wrong too. For equal times the compounds' differed by 57%, with no sign wrong. With the phonons' own scattering they differed by 39%, with no sign wrong, in the 14 that gave a value. Most of the measurements are of films or were read off figures, and three doubtful ones were left out. Other studies of three of our worst misses, which we looked for only afterwards, differ from those used by up to tenfold and lie nearer to ours, so these figures may overstate our errors up to twofold.", "doubts": ["Some of these results are doubtful; see the notes after them."], "with_the_phonons'_scattering": {"method": "The linearised Boltzmann equation was solved at 295 K, at each functional's own 0 K lattice and without spin–orbit coupling, with harmonic phonons and their couplings from density-functional perturbation theory. It leaves out thermal expansion, anharmonicity, defects and all other scattering. The mean free path is ρλ over the resistivity, averaged over three axes.", "by_method": {"r²SCAN": {"Hall_coefficient_1e-10_m3_C": {"field along a": 0.665, "field along c": 5.53, "mean": 2.29}, "resistivity_uohm_cm": {"along a": 42.5, "along c": 16.7, "mean": 28.1}, "mean_free_path_nm": 5.01, "Hall_mobility_cm2_V_s": 8.1, "cell_lengths_A": [4.572, 4.572, 4.245]}}, "the_resistivity's_lab_check": "This method missed its lab check. At room temperature the main method differed from the measured phonon-limited resistivities of 10 compounds by a factor of 1.6 on average (7 too low). Studies of one compound can differ by 70%. It differed from 16 less certain values, most of which include defects' resistance, by a factor of 1.9 on average (15 too low)."}, "Hall_coefficient_at_295_K_for_assumed_scattering_1e-10_m3_C": {"r²SCAN": {"equal_mean_free_paths": {"field along a": 2.41, "field along c": 4.81, "mean": 3.21}, "equal_relaxation_times": {"field along a": 0.627, "field along c": 5.48, "mean": 2.25}}, "PBEsol": {"equal_mean_free_paths": {"field along a": 1.91, "field along c": 4.14, "mean": 2.65}, "equal_relaxation_times": {"field along a": 0.359, "field along c": 5.2, "mean": 1.97}}, "LAK": {"equal_mean_free_paths": {"field along a": 2.7, "field along c": 5.57, "mean": 3.66}, "equal_relaxation_times": {"field along a": 0.877, "field along c": 5.81, "mean": 2.52}}, "HSE06": {"equal_mean_free_paths": {"field along a": 2.38, "field along c": 4.69, "mean": 3.15}, "equal_relaxation_times": {"field along a": 1.04, "field along c": 5.0, "mean": 2.36}}}, "its_mean_for_equal_paths": {"sign": "All 4 methods with a value have it positive, though they share that assumption.", "range_across_methods_1e-10_m3_C": 1.01, "as_percent_of_their_mean_size": 32.0}, "from_that_mean": {"r²SCAN": {"sign": "as of holes", "Hall_density_1e22_per_cm3": 1.94, "Hall_density_per_atom": 0.187, "Hall_mobility_for_each_nm_of_path_cm2_V_s": 2.2}, "PBEsol": {"sign": "as of holes", "Hall_density_1e22_per_cm3": 2.35, "Hall_density_per_atom": 0.226, "Hall_mobility_for_each_nm_of_path_cm2_V_s": 1.83}, "LAK": {"sign": "as of holes", "Hall_density_1e22_per_cm3": 1.71, "Hall_density_per_atom": 0.164, "Hall_mobility_for_each_nm_of_path_cm2_V_s": 2.47}, "HSE06": {"sign": "as of holes", "Hall_density_1e22_per_cm3": 1.98, "Hall_density_per_atom": 0.191, "Hall_mobility_for_each_nm_of_path_cm2_V_s": 2.18}}, "by_band_in_r²SCAN_for_equal_paths": {"about": "The bands near the Fermi level, upwards in energy, but for those with next to no part. Two that a screw axis sticks together on a face of the zone count as one.", "bands": [{"percent_of_the_conductivity": 5.6, "part_of_the_mean_Hall_coefficient_1e-10_m3_C": 0.919}, {"percent_of_the_conductivity": 94.4, "part_of_the_mean_Hall_coefficient_1e-10_m3_C": 2.29}]}, "magnetoresistance": {"about": "The rise of the resistivity in a field, in % and to no finer than 0.001, for equal paths. It depends only on the field times the path. A mean is over fields and currents along x, y and z. These values have no lab check.", "transverse_mean": {"r²SCAN": {"100 T nm": 0.84, "1000 T nm": 24.0}, "PBEsol": {"100 T nm": 0.85, "1000 T nm": 23.0}, "LAK": {"100 T nm": 0.82, "1000 T nm": 24.0}, "HSE06": {"100 T nm": 0.77, "1000 T nm": 24.0}}, "longitudinal_mean": {"r²SCAN": {"100 T nm": 0.31, "1000 T nm": 8.1}, "PBEsol": {"100 T nm": 0.29, "1000 T nm": 7.8}, "LAK": {"100 T nm": 0.31, "1000 T nm": 8.0}, "HSE06": {"100 T nm": 0.31, "1000 T nm": 9.4}}, "in_r²SCAN_at_100_T_nm": {"field along x": {"current along x": 0.4, "current along y": 0.97, "current along z": 0.86}, "field along y": {"current along x": 0.96, "current along y": 0.42, "current along z": 0.86}, "field along z": {"current along x": 0.68, "current along y": 0.68, "current along z": 0.11}}}, "Fermi_surface": {"r²SCAN": {"rho_lambda_1e-16_ohm_m2": {"along a": 19.9, "along c": 9.57, "mean": 14.6}, "mean_speed_1e5_m_s": 2.75, "ballistic_conductance_1e15_S_m2": {"(0001)": 0.68, "(10-10)": 0.412, "(11-20)": 0.414, "(10-11)": 0.553}}, "PBEsol": {"rho_lambda_1e-16_ohm_m2": {"along a": 19.7, "along c": 9.51, "mean": 14.5}, "mean_speed_1e5_m_s": 2.59, "ballistic_conductance_1e15_S_m2": {"(0001)": 0.685, "(10-10)": 0.416, "(11-20)": 0.418, "(10-11)": 0.556}}, "LAK": {"rho_lambda_1e-16_ohm_m2": {"along a": 19.9, "along c": 9.8, "mean": 14.8}, "mean_speed_1e5_m_s": 2.79, "ballistic_conductance_1e15_S_m2": {"(0001)": 0.665, "(10-10)": 0.409, "(11-20)": 0.411, "(10-11)": 0.546}}, "HSE06": {"rho_lambda_1e-16_ohm_m2": {"along a": 19.2, "along c": 9.65, "mean": 14.5}, "mean_speed_1e5_m_s": 4.47, "ballistic_conductance_1e15_S_m2": {"(0001)": 0.687, "(10-10)": 0.429, "(11-20)": 0.427, "(10-11)": 0.552}}}, "at_0_K": {"Hall_coefficient_1e-10_m3_C": {"r²SCAN": {"equal_mean_free_paths": {"field along a": 2.9, "field along c": 2.85, "mean": 2.88}, "equal_relaxation_times": {"field along a": 0.765, "field along c": 5.11, "mean": 2.21}}}, "largest_change_of_a_component_with_finer_meshes_and_sheets_in_r²SCAN": {"equal_mean_free_paths": {"1e-10_m3_C": 0.009, "percent_of_the_largest_component": 0.3}, "equal_relaxation_times": {"1e-10_m3_C": 0.006, "percent_of_the_largest_component": 0.1}}}, "copper_calculated_likewise": {"Hall_coefficient_at_295_K_1e-10_m3_C": {"with_the_phonons'_scattering": {"r²SCAN": -0.399, "PBEsol": -0.389, "RPBE": -0.477}, "equal_mean_free_paths": {"r²SCAN": -0.357, "PBEsol": -0.358, "LAK": -0.35, "HSE06": -0.375}, "equal_relaxation_times": {"r²SCAN": -0.452, "PBEsol": -0.453, "LAK": -0.444, "HSE06": -0.472}}, "transverse_magnetoresistance_at_100_T_nm_percent": {"r²SCAN": 0.027, "PBEsol": 0.027, "LAK": 0.027, "HSE06": 0.028}}, "structure_in_r²SCAN": {"conventional_cell": {"lengths_A": [4.5723, 4.5723, 4.2446], "angles_deg": [90.0, 90.0, 120.0]}, "primitive_vectors_A": [[4.5723, 0.0, 0.0], [-2.2862, 3.9597, 0.0], [0.0, 0.0, 4.2446]], "fractional_sites": [["Ni", 0.3293, 0.0, 0.0], ["Ni", 0.0, 0.3293, 0.0], ["Ni", 0.6707, 0.6707, 0.0], ["Ni", 0.6707, 0.0, 0.5], ["Ni", 0.0, 0.6707, 0.5], ["Ni", 0.3293, 0.3293, 0.5], ["N", 0.3333, 0.6667, 0.25], ["N", 0.6667, 0.3333, 0.75]]}, "notes_on_the_results": {"doubts": ["In HSE06 the program warned of a possible lower state, with a gap or unpaired spins, though true metals can get that warning too. None was searched for.", "In r²SCAN its ρλ differs 2.1-fold between directions, so a polycrystal's Hall coefficient can lie far from this mean."]}, "run_times": ["r²SCAN relaxation of the crystal, with a search for lower electronic states, in our DFT code (8 atoms): 79 s on 32 vCPUs (Intel Xeon).", "r²SCAN Fermi sheets at 295 K, with their orbits in a magnetic field, in our DFT code (8 atoms): 36 s on 16 vCPUs (AMD EPYC).", "r²SCAN Fermi sheets at 0 K, with their orbits in a magnetic field, in our DFT code, 2 runs (8 atoms): 30 to 59 s each on 16 vCPUs (AMD EPYC, Intel Xeon).", "PBEsol Fermi sheets at 295 K, with their orbits in a magnetic field, in our DFT code (8 atoms): 37 s on 16 vCPUs (Intel Xeon).", "LAK Fermi sheets at 295 K, with their orbits in a magnetic field, in our DFT code (8 atoms): 33 s on 16 vCPUs (AMD EPYC).", "HSE06 Fermi sheets at 295 K, with their orbits in a magnetic field, in our DFT code (8 atoms): 102 s on 16 vCPUs (AMD EPYC).", "r²SCAN phonons and their Hall coefficient, in our DFT code (8 atoms): 1,745 s on 32 vCPUs (AMD EPYC)."]}